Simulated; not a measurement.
{"formula": "Sr2YSnO6", "space_group": "P2_1/c", "property": "Mössbauer parameters", "of": {"nucleus": "119Sn"}, "method": {"name": "r²SCAN", "program": "dft", "known_error": "In our tests its isomer shifts missed 27 measured ones by 0.12 mm/s on average, and its splittings were typically a quarter off, and too large for tin(II)."}, "notes": ["The parameters are for atoms at rest. Velocities are for the γ ray of 23.87 keV. The splitting has the sign of eQVzz, for the excited level's tabulated quadrupole moment Q of −132 mb (Stone, IAEA, INDC(NDS)-0833, 2021).", "The hyperfine field rests on the calculated magnetic order, leaves out its orbital and dipolar parts, and isn't given as a value. At Sb in Pd₂MnSb it was 15% too large (Phys. Rev. C 13, OSTI 7362589).", "The isomer shift is against CaSnO₃ or SnO₂, from the density at the nucleus by a straight line that is fitted to the measured shifts of 27 sites. How well it ranks similar crystals hasn't been tested.", "Spin–orbit coupling is left out, which can move the gradients at and beside Sn. In our tests it moved some heavy elements' by next to nothing, and Bi's in Bi₂Se₃ by over half.", "The gradients are those of the magnetic state, whose order, uneven filling of the orbitals or slight distortion can give a site a gradient or an asymmetry that the structure's symmetry forbids.", "The remaining notes are on the crystal's structure and ground state.", "r²SCAN can give a metal moments that are too large, or that the real one lacks, and can choose the wrong order."], "caution": "The crystal's structure or ground state is in some doubt; see the notes after the results.", "values": {"sites": {"Sn": {"isomer_shift_mm_per_s": 0.08, "quadrupole_splitting_mm_per_s": -0.11, "Vzz_1e21_V_per_m2": 1.29, "asymmetry": 0.41, "Vzz_axis": "at 47° to its shortest bond (to O)", "contact_hyperfine_field_T": null}}}, "structure": {"cell": {"a": 5.854, "b": 5.96, "c": 10.167, "beta": 125.06}, "sites": [["Sr", "4e", 0.2614, 0.0416, 0.7491], ["Y", "2a", 0, 0, 0], ["Sn", "2d", 0.5, 0, 0.5], ["O", "4e", 0.1735, 0.0295, 0.261], ["O", "4e", 0.2647, 0.7025, 0.044], ["O", "4e", 0.3493, 0.2231, 0.0486]], "relaxed_in": "r²SCAN", "starting_structure": "a calculated one from the Alexandria database"}, "ground_state": {"method": "r²SCAN", "program": "dft", "energy_above_hull_meV_per_atom": 89, "magnetic_order": "ferromagnetic"}, "notes_on_the_results": {"notes": ["At Sn the calculation gives a contact hyperfine field of −11.6 T, counted as positive along the crystal's net spin moment.", "By Löwdin's projections, Sn's valence shell holds 0.76 s and 1.50 p electrons, of which the p orbital along the axis of Vzz holds 0.49 electrons, and the two across it 0.50 each on average. These counts move charge from anions to cations, so they compare only between sites with like neighbours, and to about 0.03 electron. In our tests an imbalance of under 0.2 electron followed the gradient poorly. In a few test crystals an s electron was worth about +3.6 mm/s of shift, and a p electron −0.4.", "The remaining notes are on the crystal's structure and ground state.", "The crystal's carriers and moments are those of holes in its anions' p bands. A functional without exact exchange spreads such holes too far, and so can a hybrid on the same symmetric structure. A real crystal would probably trap them, on single anions or in bonds between two, and not be a magnetic metal."]}, "run_times": {"this_property": ["r²SCAN single point with electric field gradients, 2 runs (20 atoms, spin-polarised): 62 s (288 k-points) and 2.5 min (640 k-points) on 16 vCPUs (Intel Xeon).", "r²SCAN single point (20 atoms, 288 k-points, spin-polarised): 1.9 min on 16 vCPUs (Intel Xeon).", "Together these used 86 vCPU-minutes."]}}